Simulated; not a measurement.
{"material": "Ni₅Ga₃ on GaN(0001)", "family": "contacts to nitride semiconductors", "design": {"semiconductor": "GaN", "face": "(0001)", "contact": "Ni5Ga3"}, "name": "Ni₅Ga₃ on GaN(0001)", "semiconductor": "GaN", "semiconductor_face": "(0001)", "contact": "Ni5Ga3", "contact_structure": "relaxed from COD 1523251", "contact_space_group": "Cmmm", "spin": "none, so any magnetic order is left out", "terminating_element": null, "segregated_element": null, "method": "Periodic cells of alternating semiconductor and contact, each with two interfaces and its own orientation of the contact, which takes the strain. The learned potential PET-MAD chose each cell's endings and arrangement. Our DFT code then relaxed all but the semiconductor's middle in r²SCAN (PAW, 480 eV). A barrier joins r²SCAN's Fermi level to the bulk's HSE06 band edges through the electrostatic potential in that middle, with spin–orbit coupling in the valence edge. It is the named face's, and the interface energy is the mean of that face's and the opposite one's. The interface energy is against the bulk semiconductor and the strained contact, whose strain energy is the learned potential's, at the chemical potentials given, which are in the middle of any range that is left free, and against the pure element for any added atoms. That with no reservoir has each cell at the potentials that favour it least, of those that the two crystals allow. A relaxation has settled once its forces are under 0.12 eV/Å and the next step promises under 0.03 eV, or once they are under 0.35 eV/Å and two steps have gained under 0.03 eV.", "check_against_measurements": {"summary": "This method failed its comparison with measurements on such contacts. Against published electron barriers of 13 contacts on GaN and AlN, it was 1.16 eV off (root mean square), though studies of n-type and p-type layers differ by more than that among themselves. Within one study, the difference between two contacts was 1.00 eV off, which is worse than the 0.42 eV of predicting none. AlGaN₂, BN, most compounds and interface energies are unchecked. That comparison came before the search was made to favour stoichiometric faces, and a rerun of most of its cases was still worse than predicting none. The calculated gaps of GaN and AlN are 3.15 and 5.61 eV, against a measured 3.43 (Liu et al., MRS Proceedings) and 6.02 (Physical Review B 82, 075208, 2010). So these values are this method's, and aren't known to be a real contact's.", "properties": {}}, "notes": ["on this polar face the barrier is rough, as the potential's slope in the semiconductor's middle is followed in a straight line to the face", "every interface is clean and at 0 K; the search lets the outer 3 to 4 Å of each crystal mix, which for a reactive metal can take up most or all of the contact, as that may be only 11 Å thick", "the search is short and can miss the lowest arrangement, and the barriers have no image lowering or band bending", "the k-mesh is shifted to leave out the zone's centre, so states at a band's very edge aren't sampled; a negative barrier means that the Fermi level lies in the band, and its size is rough", "VASP supplied the band edges' small steps from the k-mesh to the true extrema, and the spin–orbit shift", "in choosing the cells, any more or less N than a stoichiometric face has was priced at whichever end of the semiconductor's range of chemical potentials favours it least", "the search could add or remove outer atoms, so the element that meets the contact needn't be the one that usually ends this face"], "electron_barrier_eV": 0.98, "hole_barrier_eV": 2.17, "hse06_band_gap_eV": 3.15, "interface_energy_J_per_m2": 1.66, "interface_energy_with_no_reservoir_J_per_m2": 1.85, "values_are": "means over the cells", "cells_without_a_result": 0, "barrier_standard_error_eV": 0.21, "barrier_standard_error_is": "from these cells' scatter", "chemical_potentials_against_the_elements_eV": {"Ga": -0.48, "N": -0.83, "Ni": -0.29}, "cells": [{"contact_face": "(010)", "contact_strains_percent": [-0.4, -4.6], "area_angstrom2": 70.4, "formula": "Ga105N72Ni47", "electron_barrier_eV": 1.21, "hole_barrier_eV": 1.94, "interface_energy_J_per_m2": 1.52, "rough_electron_barrier_at_the_opposite_face_eV": 0.82, "k_mesh": [4, 2, 1], "largest_force_eV_per_angstrom": 0.092, "relaxation_settled": true, "thickest_mixed_layer_angstrom": 0.0, "contact_atoms": 80, "contact_atoms_over_3.6_angstrom_from_the_semiconductors": 60, "structure_from_the_learned_potential": {"lattice_angstrom": [[6.377, 0.0, 0.0], [0.0, 11.045, 0.0], [0.015, 3.342, 37.185]], "species": ["Ni", "Ni", "Ga", "Ni", "Ni", "Ni", "Ni", "Ni", "Ga", "Ga", "Ni", "Ni", "Ga", "Ga", "Ga", "Ga", "Ni", "Ni", "Ga", "Ga", "N", "N", "N", "N", "N", "N", "N", "N", "Ga", "Ga", "Ga", "Ga", "Ga", "Ga", "Ga", "Ga", "N", "N", "N", "N", "N", "N", "N", "N", "Ga", "Ga", "Ga", "Ga", "Ga", "Ga", "Ga", "Ga", "N", "N", "N", "N", "N", "N", "N", "N", "Ga", "Ga", "Ga", "Ga", "Ga", "Ga", "Ga", "Ga", "N", "N", "N", "N", "N", "N", "N", "N", "Ga", "Ga", "Ga", "Ga", "Ga", "Ga", "Ga", "Ga", "N", "N", "N", "N", "N", "N", "N", "N", "Ga", "Ga", "Ga", "Ga", "Ga", "Ga", "Ga", "Ga", "N", "N", "N", "N", "N", "N", "N", "N", "Ga", "Ga", "Ga", "Ga", "Ga", "Ga", "Ga", "Ga", "N", "N", "N", "N", "N", "N", "N", "N", "Ga", "Ga", "Ga", "Ga", "Ga", "Ga", "Ga", "Ga", "N", "N", "N", "N", "N", "N", "N", "N", "Ga", "Ga", "Ga", "Ga", "Ga", "Ga", "Ga", "Ga", "N", "N", "N", "N", "N", "N", "N", "N", "Ga", "Ga", "Ga", "Ga", "Ga", "Ga", "Ga", "Ga", "Ga", "Ga", "Ga", "Ni", "Ni", "Ni", "Ni", "Ni", "Ni", "Ga", "Ga", "Ga", "Ni", "Ni", "Ga", "Ga", "Ni", "Ni", "Ni", "Ni", "Ni", "Ni", "Ni", "Ga", "Ga", "Ga", "Ga", "Ni", "Ni", "Ni", "Ni", "Ni", "Ni", "Ga", "Ga", "Ga", "Ni", "Ni", "Ni", "Ga", "Ga", "Ga", "Ni", "Ni", "Ni", "Ni", "Ni", "Ni", "Ga", "Ga", "Ga", "Ni", "Ni", "Ni", "Ni", "Ni", "Ni", "Ga", "Ga", "Ga"], "cartesian_positions_angstrom": [[4.51, 2.724, -14.795], [1.869, 2.733, -14.796], [3.189, 8.259, -14.433], [0.002, 8.254, -14.4], [1.704, 6.378, -14.392], [4.676, 6.383, -14.392], [4.682, 10.135, -14.375], [1.696, 10.133, -14.374], [3.197, 4.565, -14.435], [3.184, 0.896, -14.414], [6.376, 4.33, -14.274], [0.004, 1.139, -14.261], [0.003, 6.14, -12.655], [0.002, 10.381, -12.62], [1.31, 2.771, -12.655], [5.079, 2.761, -12.656], [4.813, 8.266, -12.548], [1.566, 8.266, -12.548], [3.19, 6.322, -12.479], [3.191, 10.172, -12.447], [0.004, 5.576, -10.742], [1.588, 2.763, -10.764], [4.799, 2.762, -10.765], [3.193, 5.572, -10.702], [0.004, 10.987, -10.706], [3.193, 10.986, -10.689], [4.778, 8.283, -10.606], [1.608, 8.283, -10.605], [3.194, 1.812, -10.149], [1.589, 4.64, -10.115], [4.796, 4.64, -10.116], [0.005, 1.785, -10.086], [0.005, 7.397, -10.004], [1.584, 10.102, -9.984], [4.803, 10.102, -9.984], [3.194, 7.415, -9.943], [3.191, 1.839, -8.183], [4.786, 4.6, -8.158], [1.597, 4.601, -8.157], [0.003, 1.834, -8.145], [1.595, 10.132, -8.055], [4.787, 10.132, -8.055], [0.003, 7.363, -8.056], [3.191, 7.364, -8.023], [1.602, 2.763, -7.5], [4.781, 2.763, -7.5], [0.003, 5.514, -7.47], [3.191, 5.507, -7.464], [3.191, 0.017, -7.448], [0.002, 0.01, -7.431], [4.791, 8.285, -7.414], [1.59, 8.285, -7.415], [0.001, 0.009, -5.496], [3.19, 11.055, -5.507], [1.597, 2.761, -5.545], [6.378, 5.514, -5.521], [4.783, 2.761, -5.545], [3.19, 5.511, -5.518], [1.594, 8.285, -5.48], [4.785, 8.285, -5.48], [4.783, 10.131, -4.858], [1.597, 10.131, -4.858], [6.379, 1.851, -4.871], [4.785, 4.596, -4.87], [3.19, 1.849, -4.87], [1.595, 4.596, -4.87], [6.378, 7.357, -4.858], [3.19, 7.356, -4.86], [4.783, 10.125, -2.917], [1.594, 10.125, -2.917], [6.377, 1.841, -2.917], [4.783, 4.602, -2.917], [3.188, 1.841, -2.917], [1.594, 4.602, -2.917], [6.377, 7.363, -2.917], [3.188, 7.363, -2.917], [0.0, 0.0, -2.277], [3.188, 11.045, -2.277], [1.594, 2.761, -2.277], [6.377, 5.522, -2.277], [4.783, 2.761, -2.277], [3.188, 5.522, -2.277], [1.594, 8.284, -2.277], [4.783, 8.284, -2.277], [0.0, 0.0, -0.32], [3.188, 11.045, -0.32], [1.594, 2.761, -0.32], [6.377, 5.522, -0.32], [4.783, 2.761, -0.32], [3.188, 5.522, -0.32], [1.594, 8.284, -0.32], [4.783, 8.284, -0.32], [4.783, 10.125, 0.32], [1.594, 10.125, 0.32], [6.377, 1.841, 0.32], [4.783, 4.602, 0.32], [3.188, 1.841, 0.32], [1.594, 4.602, 0.32], [6.377, 7.363, 0.32], [3.188, 7.363, 0.32], [4.783, 10.125, 2.277], [1.594, 10.125, 2.277], [6.377, 1.841, 2.277], [4.783, 4.602, 2.277], [3.188, 1.841, 2.277], [1.594, 4.602, 2.277], [6.377, 7.363, 2.277], [3.188, 7.363, 2.277], [0.0, 0.0, 2.917], [3.188, 11.045, 2.917], [1.594, 2.761, 2.917], [6.377, 5.522, 2.917], [4.783, 2.761, 2.917], [3.188, 5.522, 2.917], [1.594, 8.284, 2.917], [4.783, 8.284, 2.917], [-0.001, 0.001, 4.866], [3.188, 11.046, 4.871], [1.593, 2.768, 4.874], [6.376, 5.521, 4.878], [4.782, 2.768, 4.874], [3.188, 5.521, 4.88], [1.593, 8.274, 4.875], [4.782, 8.274, 4.875], [4.785, 10.118, 5.486], [1.592, 10.118, 5.486], [6.376, 1.844, 5.496], [4.783, 4.609, 5.521], [3.188, 1.847, 5.497], [1.593, 4.609, 5.521], [6.376, 7.356, 5.518], [3.188, 7.359, 5.519], [4.786, 10.114, 7.437], [1.588, 10.113, 7.437], [6.375, 1.839, 7.453], [3.187, 1.846, 7.456], [4.783, 4.611, 7.487], [1.591, 4.611, 7.486], [6.375, 7.357, 7.486], [3.187, 7.363, 7.487], [3.187, 11.032, 8.029], [-0.002, 11.038, 8.054], [4.787, 2.766, 8.087], [1.587, 2.766, 8.087], [4.785, 8.287, 8.1], [1.589, 8.287, 8.1], [3.187, 5.522, 8.14], [6.376, 5.522, 8.149], [3.185, 11.014, 9.965], [6.374, 11.026, 10.009], [4.79, 2.746, 10.049], [1.581, 2.747, 10.049], [4.79, 8.314, 10.076], [1.579, 8.314, 10.077], [3.185, 5.532, 10.102], [-0.003, 5.525, 10.122], [3.185, 1.782, 10.593], [6.374, 1.791, 10.691], [4.778, 10.173, 10.712], [1.593, 10.172, 10.713], [3.185, 7.41, 10.728], [6.372, 7.383, 10.764], [4.779, 4.573, 10.813], [1.591, 4.573, 10.815], [3.203, 5.971, 12.98], [3.203, 9.792, 13.016], [3.201, 2.455, 13.043], [4.692, 7.863, 13.093], [1.719, 7.866, 13.092], [4.812, 0.539, 13.058], [1.585, 0.538, 13.059], [4.789, 4.274, 13.261], [1.61, 4.274, 13.261], [0.011, 2.437, 13.292], [0.015, 6.077, 13.308], [0.013, 9.725, 13.321], [0.014, 7.916, 14.982], [0.013, 0.549, 15.015], [3.202, 0.561, 15.029], [3.202, 7.911, 15.058], [4.67, 2.383, 15.075], [1.731, 2.383, 15.076], [4.648, 9.759, 15.062], [1.755, 9.76, 15.063], [0.013, 4.231, 15.093], [4.653, 6.072, 15.117], [1.75, 6.072, 15.119], [3.201, 4.221, 15.14], [0.014, 6.079, 16.762], [0.014, 9.763, 16.747], [0.014, 2.376, 16.779], [4.81, 7.929, 16.952], [4.805, 0.548, 16.971], [4.804, 4.216, 16.998], [1.594, 7.929, 16.953], [1.598, 0.548, 16.971], [1.6, 4.216, 16.998], [3.204, 6.08, 17.212], [3.203, 9.767, 17.178], [3.203, 2.369, 17.198], [1.415, 6.075, 18.853], [1.465, 9.771, 18.888], [1.464, 2.372, 18.907], [0.016, 7.946, 18.87], [0.015, 0.547, 18.911], [0.015, 4.201, 18.892], [4.992, 6.075, 18.853], [4.942, 9.77, 18.889], [4.942, 2.372, 18.908], [3.204, 7.941, 18.864], [3.203, 0.548, 18.905], [3.203, 4.206, 18.885], [3.204, 6.076, 20.413], [3.205, 9.763, 20.614], [3.203, 2.38, 20.628], [1.581, 7.962, 20.779], [1.603, 0.549, 20.83], [1.582, 4.185, 20.793], [4.826, 7.96, 20.778], [4.804, 0.549, 20.83], [4.823, 4.183, 20.793], [0.016, 6.074, 20.941], [0.016, 9.75, 21.081], [0.016, 2.394, 21.089]]}, "structure_relaxed_in_r2scan": {"lattice_angstrom": [[6.377, 0.0, 0.0], [0.0, 11.045, 0.0], [0.016, 3.318, 37.192]], "species": ["Ni", "Ni", "Ga", "Ni", "Ni", "Ni", "Ni", "Ni", "Ga", "Ga", "Ni", "Ni", "Ga", "Ga", "Ga", "Ga", "Ni", "Ni", "Ga", "Ga", "N", "N", "N", "N", "N", "N", "N", "N", "Ga", "Ga", "Ga", "Ga", "Ga", "Ga", "Ga", "Ga", "N", "N", "N", "N", "N", "N", "N", "N", "Ga", "Ga", "Ga", "Ga", "Ga", "Ga", "Ga", "Ga", "N", "N", "N", "N", "N", "N", "N", "N", "Ga", "Ga", "Ga", "Ga", "Ga", "Ga", "Ga", "Ga", "N", "N", "N", "N", "N", "N", "N", "N", "Ga", "Ga", "Ga", "Ga", "Ga", "Ga", "Ga", "Ga", "N", "N", "N", "N", "N", "N", "N", "N", "Ga", "Ga", "Ga", "Ga", "Ga", "Ga", "Ga", "Ga", "N", "N", "N", "N", "N", "N", "N", "N", "Ga", "Ga", "Ga", "Ga", "Ga", "Ga", "Ga", "Ga", "N", "N", "N", "N", "N", "N", "N", "N", "Ga", "Ga", "Ga", "Ga", "Ga", "Ga", "Ga", "Ga", "N", "N", "N", "N", "N", "N", "N", "N", "Ga", "Ga", "Ga", "Ga", "Ga", "Ga", "Ga", "Ga", "N", "N", "N", "N", "N", "N", "N", "N", "Ga", "Ga", "Ga", "Ga", "Ga", "Ga", "Ga", "Ga", "Ga", "Ga", "Ga", "Ni", "Ni", "Ni", "Ni", "Ni", "Ni", "Ga", "Ga", "Ga", "Ni", "Ni", "Ga", "Ga", "Ni", "Ni", "Ni", "Ni", "Ni", "Ni", "Ni", "Ga", "Ga", "Ga", "Ga", "Ni", "Ni", "Ni", "Ni", "Ni", "Ni", "Ga", "Ga", "Ga", "Ni", "Ni", "Ni", "Ga", "Ga", "Ga", "Ni", "Ni", "Ni", "Ni", "Ni", "Ni", "Ga", "Ga", "Ga", "Ni", "Ni", "Ni", "Ni", "Ni", "Ni", "Ga", "Ga", "Ga"], "cartesian_positions_angstrom": [[4.501, 2.74, -14.78], [1.877, 2.74, -14.78], [3.189, 8.27, -14.43], [0.0, 8.262, -14.391], [1.692, 6.378, -14.37], [4.686, 6.379, -14.37], [4.696, 10.154, -14.356], [1.681, 10.153, -14.356], [3.19, 4.571, -14.405], [3.188, 0.906, -14.388], [6.377, 4.365, -14.281], [0.0, 1.118, -14.27], [0.0, 6.145, -12.64], [0.0, 10.39, -12.606], [1.29, 2.758, -12.663], [5.089, 2.756, -12.663], [4.812, 8.27, -12.555], [1.566, 8.27, -12.555], [3.189, 6.358, -12.474], [3.189, 10.147, -12.443], [0.0, 5.581, -10.734], [1.584, 2.762, -10.769], [4.794, 2.762, -10.769], [3.189, 5.582, -10.702], [0.0, 10.986, -10.696], [3.189, 10.981, -10.686], [4.775, 8.283, -10.594], [1.603, 8.283, -10.594], [3.189, 1.81, -10.161], [1.587, 4.643, -10.126], [4.791, 4.643, -10.126], [0.001, 1.788, -10.092], [0.0, 7.399, -10.002], [1.58, 10.1, -9.981], [4.798, 10.1, -9.981], [3.189, 7.418, -9.938], [3.189, 1.835, -8.182], [4.783, 4.6, -8.158], [1.594, 4.6, -8.158], [0.0, 1.832, -8.145], [1.593, 10.128, -8.045], [4.784, 10.128, -8.045], [0.0, 7.363, -8.049], [3.189, 7.363, -8.015], [1.6, 2.761, -7.507], [4.778, 2.761, -7.507], [0.0, 5.511, -7.474], [3.189, 5.504, -7.468], [3.189, 0.016, -7.45], [0.0, 0.009, -7.434], [4.789, 8.283, -7.412], [1.588, 8.283, -7.412], [0.0, 0.01, -5.494], [3.189, 11.056, -5.503], [1.596, 2.761, -5.544], [6.377, 5.514, -5.519], [4.781, 2.761, -5.544], [3.189, 5.512, -5.515], [1.593, 8.287, -5.476], [4.784, 8.287, -5.476], [4.782, 10.132, -4.86], [1.596, 10.132, -4.86], [6.377, 1.851, -4.874], [4.783, 4.596, -4.873], [3.189, 1.85, -4.872], [1.594, 4.596, -4.873], [6.377, 7.356, -4.86], [3.189, 7.357, -4.862], [4.783, 10.125, -2.917], [1.594, 10.125, -2.917], [6.377, 1.841, -2.917], [4.783, 4.602, -2.917], [3.188, 1.841, -2.917], [1.594, 4.602, -2.917], [6.377, 7.363, -2.917], [3.188, 7.363, -2.917], [0.0, 0.0, -2.277], [3.188, 11.045, -2.277], [1.594, 2.761, -2.277], [6.377, 5.522, -2.277], [4.783, 2.761, -2.277], [3.188, 5.522, -2.277], [1.594, 8.284, -2.277], [4.783, 8.284, -2.277], [0.0, 0.0, -0.32], [3.188, 11.045, -0.32], [1.594, 2.761, -0.32], [6.377, 5.522, -0.32], [4.783, 2.761, -0.32], [3.188, 5.522, -0.32], [1.594, 8.284, -0.32], [4.783, 8.284, -0.32], [4.783, 10.125, 0.32], [1.594, 10.125, 0.32], [6.377, 1.841, 0.32], [4.783, 4.602, 0.32], [3.188, 1.841, 0.32], [1.594, 4.602, 0.32], [6.377, 7.363, 0.32], [3.188, 7.363, 0.32], [4.783, 10.125, 2.277], [1.594, 10.125, 2.277], [6.377, 1.841, 2.277], [4.783, 4.602, 2.277], [3.188, 1.841, 2.277], [1.594, 4.602, 2.277], [6.377, 7.363, 2.277], [3.188, 7.363, 2.277], [0.0, 0.0, 2.917], [3.188, 11.045, 2.917], [1.594, 2.761, 2.917], [6.377, 5.522, 2.917], [4.783, 2.761, 2.917], [3.188, 5.522, 2.917], [1.594, 8.284, 2.917], [4.783, 8.284, 2.917], [-0.001, 0.009, 4.863], [3.187, 11.055, 4.866], [1.593, 2.776, 4.87], [6.376, 5.53, 4.876], [4.781, 2.776, 4.87], [3.187, 5.531, 4.877], [1.593, 8.283, 4.871], [4.782, 8.283, 4.871], [4.783, 10.125, 5.487], [1.591, 10.125, 5.487], [6.375, 1.853, 5.495], [4.782, 4.618, 5.522], [3.187, 1.856, 5.498], [1.592, 4.618, 5.522], [6.376, 7.366, 5.52], [3.187, 7.368, 5.522], [4.784, 10.126, 7.431], [1.589, 10.126, 7.431], [6.373, 1.855, 7.445], [3.185, 1.861, 7.452], [4.782, 4.626, 7.482], [1.59, 4.626, 7.482], [6.374, 7.372, 7.481], [3.186, 7.376, 7.484], [3.186, 11.047, 8.032], [-0.002, 11.051, 8.048], [4.786, 2.78, 8.089], [1.584, 2.781, 8.089], [4.784, 8.301, 8.107], [1.588, 8.301, 8.108], [3.186, 5.537, 8.144], [6.375, 5.539, 8.153], [3.186, 11.043, 9.962], [6.375, 11.047, 9.991], [4.788, 2.765, 10.046], [1.575, 2.766, 10.045], [4.786, 8.34, 10.076], [1.582, 8.34, 10.078], [3.186, 5.551, 10.104], [-0.002, 5.552, 10.12], [3.18, 1.81, 10.604], [6.37, 1.807, 10.691], [4.781, 10.205, 10.718], [1.592, 10.205, 10.72], [3.184, 7.43, 10.739], [6.372, 7.411, 10.778], [4.785, 4.593, 10.819], [1.587, 4.594, 10.82], [3.205, 5.931, 12.987], [3.207, 9.779, 12.978], [3.204, 2.433, 13.047], [4.713, 7.857, 13.09], [1.71, 7.857, 13.091], [4.868, 0.474, 13.016], [1.545, 0.476, 13.014], [4.844, 4.256, 13.249], [1.561, 4.256, 13.249], [0.015, 2.393, 13.286], [0.017, 6.08, 13.31], [0.019, 9.675, 13.301], [0.018, 7.902, 15.008], [0.018, 0.529, 15.026], [3.205, 0.543, 14.995], [3.207, 7.889, 15.045], [4.682, 2.362, 15.069], [1.726, 2.362, 15.069], [4.658, 9.741, 15.058], [1.754, 9.74, 15.058], [0.016, 4.205, 15.12], [4.662, 6.054, 15.123], [1.748, 6.055, 15.123], [3.204, 4.202, 15.114], [0.016, 6.06, 16.767], [0.017, 9.749, 16.751], [0.016, 2.358, 16.788], [4.814, 7.92, 16.973], [4.815, 0.526, 16.983], [4.802, 4.197, 17.02], [1.597, 7.919, 16.973], [1.594, 0.526, 16.983], [1.606, 4.197, 17.02], [3.205, 6.062, 17.211], [3.205, 9.758, 17.182], [3.204, 2.346, 17.191], [1.422, 6.058, 18.864], [1.477, 9.761, 18.901], [1.481, 2.35, 18.914], [0.016, 7.936, 18.889], [0.016, 0.535, 18.949], [0.016, 4.178, 18.911], [4.988, 6.058, 18.864], [4.932, 9.761, 18.901], [4.928, 2.35, 18.914], [3.205, 7.929, 18.878], [3.205, 0.532, 18.908], [3.204, 4.188, 18.903], [3.204, 6.062, 20.427], [3.205, 9.731, 20.64], [3.204, 2.384, 20.652], [1.569, 7.944, 20.792], [1.63, 0.532, 20.859], [1.572, 4.174, 20.806], [4.84, 7.944, 20.792], [4.779, 0.533, 20.859], [4.837, 4.174, 20.806], [0.016, 6.056, 20.979], [0.016, 9.747, 21.116], [0.016, 2.37, 21.119]]}}, {"contact_face": "(021)", "contact_strains_percent": [5.3, -4.6], "area_angstrom2": 35.2, "formula": "Ga54N36Ni28", "electron_barrier_eV": 0.56, "hole_barrier_eV": 2.59, "interface_energy_J_per_m2": 1.74, "rough_electron_barrier_at_the_opposite_face_eV": 1.46, "k_mesh": [6, 6, 1], "largest_force_eV_per_angstrom": 0.088, "relaxation_settled": true, "thickest_mixed_layer_angstrom": 0.0, "contact_atoms": 46, "contact_atoms_over_3.6_angstrom_from_the_semiconductors": 35, "structure_from_the_learned_potential": {"lattice_angstrom": [[6.377, 0.0, 0.0], [-3.188, 5.523, 0.0], [0.636, 1.466, 39.246]], "species": ["Ga", "Ga", "Ni", "Ga", "Ni", "Ni", "Ni", "Ni", "Ga", "Ni", "Ga", "Ga", "N", "N", "N", "N", "Ga", "Ga", "Ga", "Ga", "N", "N", "N", "N", "Ga", "Ga", "Ga", "Ga", "N", "N", "N", "N", "Ga", "Ga", "Ga", "Ga", "N", "N", "N", "N", "Ga", "Ga", "Ga", "Ga", "N", "N", "N", "N", "Ga", "Ga", "Ga", "Ga", "N", "N", "N", "N", "Ga", "Ga", "Ga", "Ga", "N", "N", "N", "N", "Ga", "Ga", "Ga", "Ga", "N", "N", "N", "N", "Ga", "Ga", "Ga", "Ga", "N", "N", "N", "N", "Ga", "Ga", "Ga", "Ga", "Ni", "Ni", "Ga", "Ga", "Ni", "Ga", "Ni", "Ni", "Ni", "Ni", "Ga", "Ni", "Ga", "Ga", "Ni", "Ni", "Ni", "Ni", "Ga", "Ni", "Ga", "Ga", "Ni", "Ni", "Ni", "Ni", "Ga", "Ni", "Ga", "Ga", "Ni", "Ni", "Ni", "Ni"], "cartesian_positions_angstrom": [[2.541, 2.65, -15.466], [5.761, 0.056, -15.307], [-0.652, 5.527, -15.269], [-0.634, 2.948, -15.062], [1.135, 4.264, -14.022], [1.025, 1.377, -14.006], [4.031, 1.465, -13.924], [3.89, 4.121, -13.918], [-0.496, 5.388, -12.674], [-0.777, 2.784, -12.57], [5.899, 0.241, -12.553], [2.138, 2.81, -12.53], [-1.534, 2.768, -10.749], [-0.072, 5.512, -10.714], [6.303, 0.017, -10.654], [1.688, 2.767, -10.647], [-1.654, 4.58, -10.064], [0.044, 1.862, -10.049], [3.278, 1.818, -10.051], [1.535, 4.604, -10.032], [-1.613, 4.601, -8.107], [0.02, 1.849, -8.099], [3.215, 1.834, -8.1], [1.575, 4.604, -8.092], [6.366, 0.005, -7.462], [1.615, 2.76, -7.46], [-1.579, 2.764, -7.454], [-0.017, 5.52, -7.454], [-0.003, 0.001, -5.512], [4.788, 2.762, -5.507], [-0.005, 5.522, -5.507], [1.601, 2.761, -5.511], [1.593, 4.602, -4.869], [3.193, 1.841, -4.867], [-1.598, 4.603, -4.866], [0.005, 1.842, -4.868], [1.594, 4.602, -2.917], [3.188, 1.841, -2.917], [-1.594, 4.602, -2.917], [0.0, 1.841, -2.917], [0.0, 0.0, -2.277], [4.783, 2.761, -2.277], [0.0, 5.522, -2.277], [1.594, 2.761, -2.277], [0.0, 0.0, -0.32], [4.783, 2.761, -0.32], [0.0, 5.522, -0.32], [1.594, 2.761, -0.32], [1.594, 4.602, 0.32], [3.188, 1.841, 0.32], [-1.594, 4.602, 0.32], [0.0, 1.841, 0.32], [1.594, 4.602, 2.277], [3.188, 1.841, 2.277], [-1.594, 4.602, 2.277], [0.0, 1.841, 2.277], [0.0, 0.0, 2.917], [4.783, 2.761, 2.917], [0.0, 5.522, 2.917], [1.594, 2.761, 2.917], [-0.001, -0.0, 4.886], [4.783, 2.76, 4.882], [-0.001, 5.522, 4.882], [1.592, 2.76, 4.882], [1.592, 4.6, 5.498], [3.187, 1.842, 5.494], [-1.594, 4.6, 5.498], [-0.001, 1.842, 5.503], [3.186, 1.844, 7.464], [1.589, 4.598, 7.473], [-1.593, 4.598, 7.473], [-0.002, 1.843, 7.484], [4.77, 2.759, 8.084], [1.602, 2.759, 8.085], [3.186, 5.516, 8.06], [3.186, 0.011, 8.077], [3.184, -0.0, 10.032], [3.184, 5.499, 10.038], [4.748, 2.732, 10.078], [1.619, 2.732, 10.078], [-0.005, 1.796, 10.615], [-1.587, 4.625, 10.666], [1.578, 4.625, 10.666], [3.185, 1.76, 10.864], [1.418, 2.895, 12.249], [-1.426, 2.899, 12.251], [3.184, 4.099, 13.282], [-0.006, 1.369, 13.348], [3.187, 1.456, 13.36], [-0.002, 4.524, 13.42], [1.554, 2.841, 14.72], [-1.565, 2.844, 14.722], [4.963, 0.089, 14.754], [1.404, 0.087, 14.753], [3.184, 1.312, 15.866], [-0.003, 4.252, 16.013], [3.185, 4.216, 16.053], [-0.003, 1.632, 16.204], [1.6, 0.09, 17.369], [4.612, 2.85, 17.35], [4.767, 0.091, 17.37], [1.756, 2.852, 17.351], [-0.004, 4.069, 18.513], [-0.003, 1.472, 18.678], [3.185, 1.485, 18.674], [3.186, 4.409, 18.834], [-1.599, 2.861, 19.99], [4.599, 0.104, 19.993], [1.59, 2.865, 19.988], [1.771, 0.104, 19.992], [0.0, 1.316, 21.156], [3.187, 4.257, 21.304], [-0.006, 4.248, 21.313], [3.184, 1.658, 21.478], [4.764, 0.117, 22.618], [1.422, 2.881, 22.609], [1.612, 0.093, 22.63], [-1.431, 2.88, 22.63]]}, "structure_relaxed_in_r2scan": {"lattice_angstrom": [[6.377, 0.0, 0.0], [-3.188, 5.523, 0.0], [0.692, 1.515, 39.232]], "species": ["Ga", "Ga", "Ni", "Ga", "Ni", "Ni", "Ni", "Ni", "Ga", "Ni", "Ga", "Ga", "N", "N", "N", "N", "Ga", "Ga", "Ga", "Ga", "N", "N", "N", "N", "Ga", "Ga", "Ga", "Ga", "N", "N", "N", "N", "Ga", "Ga", "Ga", "Ga", "N", "N", "N", "N", "Ga", "Ga", "Ga", "Ga", "N", "N", "N", "N", "Ga", "Ga", "Ga", "Ga", "N", "N", "N", "N", "Ga", "Ga", "Ga", "Ga", "N", "N", "N", "N", "Ga", "Ga", "Ga", "Ga", "N", "N", "N", "N", "Ga", "Ga", "Ga", "Ga", "N", "N", "N", "N", "Ga", "Ga", "Ga", "Ga", "Ni", "Ni", "Ga", "Ga", "Ni", "Ga", "Ni", "Ni", "Ni", "Ni", "Ga", "Ni", "Ga", "Ga", "Ni", "Ni", "Ni", "Ni", "Ga", "Ni", "Ga", "Ga", "Ni", "Ni", "Ni", "Ni", "Ga", "Ni", "Ga", "Ga", "Ni", "Ni", "Ni", "Ni"], "cartesian_positions_angstrom": [[2.522, 2.649, -15.446], [5.716, 0.049, -15.295], [-0.694, 5.523, -15.261], [-0.676, 2.947, -15.053], [1.103, 4.247, -13.996], [0.986, 1.388, -13.998], [3.995, 1.438, -13.926], [3.886, 4.173, -13.905], [-0.504, 5.379, -12.658], [-0.777, 2.803, -12.587], [5.87, 0.271, -12.545], [2.182, 2.792, -12.542], [-1.534, 2.771, -10.726], [-0.08, 5.513, -10.696], [6.291, 0.022, -10.648], [1.7, 2.766, -10.65], [-1.665, 4.581, -10.07], [0.047, 1.867, -10.066], [3.282, 1.817, -10.051], [1.528, 4.6, -10.04], [-1.616, 4.602, -8.098], [0.023, 1.851, -8.098], [3.217, 1.833, -8.088], [1.574, 4.602, -8.086], [6.364, 0.007, -7.473], [1.616, 2.759, -7.468], [-1.577, 2.764, -7.463], [-0.018, 5.518, -7.461], [-0.007, 0.004, -5.509], [4.786, 2.764, -5.503], [-0.008, 5.523, -5.502], [1.6, 2.762, -5.506], [1.59, 4.604, -4.878], [3.191, 1.842, -4.876], [-1.602, 4.604, -4.876], [0.003, 1.843, -4.877], [1.594, 4.602, -2.917], [3.188, 1.841, -2.917], [-1.594, 4.602, -2.917], [0.0, 1.841, -2.917], [0.0, 0.0, -2.277], [4.783, 2.761, -2.277], [0.0, 5.522, -2.277], [1.594, 2.761, -2.277], [0.0, 0.0, -0.32], [4.783, 2.761, -0.32], [0.0, 5.522, -0.32], [1.594, 2.761, -0.32], [1.594, 4.602, 0.32], [3.188, 1.841, 0.32], [-1.594, 4.602, 0.32], [0.0, 1.841, 0.32], [1.594, 4.602, 2.277], [3.188, 1.841, 2.277], [-1.594, 4.602, 2.277], [0.0, 1.841, 2.277], [0.0, 0.0, 2.917], [4.783, 2.761, 2.917], [0.0, 5.522, 2.917], [1.594, 2.761, 2.917], [-0.005, -0.003, 4.876], [4.778, 2.756, 4.872], [-0.004, 5.518, 4.872], [1.588, 2.756, 4.871], [1.588, 4.595, 5.507], [3.183, 1.837, 5.504], [-1.598, 4.596, 5.507], [-0.005, 1.839, 5.511], [3.184, 1.831, 7.457], [1.588, 4.584, 7.462], [-1.596, 4.586, 7.461], [-0.005, 1.835, 7.472], [4.767, 2.748, 8.107], [1.599, 2.746, 8.109], [3.184, 5.505, 8.081], [3.185, -0.006, 8.1], [3.183, -0.026, 10.036], [3.179, 5.486, 10.03], [4.745, 2.712, 10.062], [1.613, 2.706, 10.065], [-0.012, 1.779, 10.648], [-1.596, 4.609, 10.708], [1.582, 4.602, 10.714], [3.182, 1.74, 10.881], [1.422, 2.876, 12.258], [-1.437, 2.892, 12.249], [3.184, 4.114, 13.253], [-0.03, 1.38, 13.353], [3.204, 1.454, 13.367], [-0.015, 4.506, 13.423], [1.569, 2.837, 14.73], [-1.57, 2.864, 14.733], [4.968, 0.075, 14.741], [1.395, 0.082, 14.725], [3.184, 1.297, 15.854], [0.007, 4.27, 16.02], [3.182, 4.23, 16.053], [-0.007, 1.636, 16.185], [1.58, 0.104, 17.376], [4.618, 2.859, 17.349], [4.789, 0.125, 17.383], [1.749, 2.858, 17.342], [0.003, 4.096, 18.502], [0.011, 1.505, 18.679], [3.173, 1.5, 18.671], [3.185, 4.425, 18.838], [-1.596, 2.886, 19.992], [4.613, 0.154, 19.999], [1.596, 2.902, 19.993], [1.772, 0.111, 20.004], [0.021, 1.35, 21.154], [3.189, 4.289, 21.307], [0.013, 4.282, 21.316], [3.194, 1.688, 21.484], [4.792, 0.16, 22.63], [1.447, 2.931, 22.626], [1.613, 0.126, 22.634], [-1.414, 2.913, 22.634]]}}, {"contact_face": "(001)", "contact_strains_percent": [-1.0, -4.6], "area_angstrom2": 70.4, "formula": "Ga105N72Ni49", "electron_barrier_eV": 1.18, "hole_barrier_eV": 1.97, "interface_energy_J_per_m2": 1.71, "rough_electron_barrier_at_the_opposite_face_eV": 0.85, "k_mesh": [4, 2, 1], "largest_force_eV_per_angstrom": 0.1, "relaxation_settled": true, "thickest_mixed_layer_angstrom": 0.0, "contact_atoms": 82, "contact_atoms_over_3.6_angstrom_from_the_semiconductors": 60, "structure_from_the_learned_potential": {"lattice_angstrom": [[-6.377, 0.0, 0.0], [3.188, -11.045, 0.0], [-0.704, -0.135, 37.161]], "species": ["Ni", "Ni", "Ni", "Ni", "Ni", "Ga", "Ni", "Ni", "Ga", "Ni", "Ga", "Ni", "Ga", "Ga", "Ni", "Ni", "Ga", "Ga", "Ni", "Ga", "Ga", "Ni", "N", "N", "N", "N", "N", "N", "N", "N", "Ga", "Ga", "Ga", "Ga", "Ga", "Ga", "Ga", "Ga", "N", "N", "N", "N", "N", "N", "N", "N", "Ga", "Ga", "Ga", "Ga", "Ga", "Ga", "Ga", "Ga", "N", "N", "N", "N", "N", "N", "N", "N", "Ga", "Ga", "Ga", "Ga", "Ga", "Ga", "Ga", "Ga", "N", "N", "N", "N", "N", "N", "N", "N", "Ga", "Ga", "Ga", "Ga", "Ga", "Ga", "Ga", "Ga", "N", "N", "N", "N", "N", "N", "N", "N", "Ga", "Ga", "Ga", "Ga", "Ga", "Ga", "Ga", "Ga", "N", "N", "N", "N", "N", "N", "N", "N", "Ga", "Ga", "Ga", "Ga", "Ga", "Ga", "Ga", "Ga", "N", "N", "N", "N", "N", "N", "N", "N", "Ga", "Ga", "Ga", "Ga", "Ga", "Ga", "Ga", "Ga", "N", "N", "N", "N", "N", "N", "N", "N", "Ga", "Ga", "Ga", "Ga", "Ga", "Ga", "Ga", "Ga", "N", "N", "N", "N", "N", "N", "N", "N", "Ga", "Ga", "Ga", "Ga", "Ga", "Ga", "Ga", "Ga", "Ni", "Ni", "Ni", "Ni", "Ga", "Ga", "Ga", "Ga", "Ga", "Ga", "Ni", "Ni", "Ni", "Ni", "Ga", "Ga", "Ni", "Ni", "Ni", "Ni", "Ni", "Ni", "Ni", "Ga", "Ni", "Ni", "Ni", "Ni", "Ni", "Ni", "Ga", "Ga", "Ga", "Ga", "Ga", "Ga", "Ni", "Ni", "Ni", "Ni", "Ni", "Ni", "Ga", "Ga", "Ga", "Ni", "Ni", "Ni", "Ni", "Ni", "Ni", "Ni", "Ni", "Ni", "Ga", "Ga", "Ga", "Ga", "Ga", "Ga"], "cartesian_positions_angstrom": [[-4.23, -5.514, -14.528], [-2.523, -7.288, -14.52], [0.579, -7.372, -14.501], [0.59, -3.642, -14.497], [-2.547, -3.739, -14.512], [-0.947, -5.5, -14.49], [0.796, -10.898, -14.46], [-5.572, -0.134, -14.456], [2.519, -9.197, -14.404], [-0.956, -9.227, -14.419], [-3.861, -1.831, -14.374], [-0.958, -1.801, -14.408], [-4.217, -7.116, -12.689], [-4.294, -3.96, -12.645], [0.931, -9.097, -12.678], [-5.454, -1.92, -12.652], [-0.673, -0.069, -12.62], [-0.669, -10.927, -12.601], [-2.523, -5.507, -12.615], [-1.205, -7.753, -12.569], [-1.255, -3.267, -12.563], [0.235, -5.548, -12.527], [1.636, -8.268, -10.835], [-4.768, -2.792, -10.799], [-0.116, -0.008, -10.722], [-0.11, -11.04, -10.7], [-1.557, -8.239, -10.69], [-1.554, -2.784, -10.673], [-3.104, -5.513, -10.661], [0.062, -5.518, -10.62], [-3.173, -9.183, -10.131], [-4.868, -0.95, -10.072], [0.017, -9.181, -10.072], [-1.69, -0.945, -10.053], [-3.146, -3.683, -10.026], [1.65, -6.42, -10.026], [0.05, -3.695, -10.005], [-1.539, -6.408, -9.995], [-3.176, -9.202, -8.158], [-4.816, -0.929, -8.125], [0.02, -9.2, -8.126], [-1.629, -0.925, -8.116], [-3.192, -3.672, -8.089], [1.623, -6.452, -8.085], [0.012, -3.677, -8.07], [-1.572, -6.438, -8.057], [3.163, -11.036, -7.482], [-0.027, -11.042, -7.473], [-1.587, -8.288, -7.468], [1.615, -8.292, -7.462], [-3.17, -5.52, -7.438], [-1.592, -2.758, -7.445], [0.026, -5.525, -7.436], [-4.781, -2.753, -7.434], [-1.593, -8.29, -5.52], [-3.182, -5.52, -5.499], [-4.779, -2.756, -5.498], [1.599, -8.288, -5.516], [0.011, -5.523, -5.497], [-1.592, -2.759, -5.506], [-0.009, -11.044, -5.525], [-0.008, 0.002, -5.531], [-3.185, -9.206, -4.866], [1.602, -6.446, -4.861], [0.003, -3.68, -4.86], [0.002, -9.205, -4.868], [-1.587, -6.447, -4.865], [-3.185, -3.679, -4.859], [-4.79, -0.913, -4.866], [-1.6, -0.915, -4.869], [-3.188, -9.204, -2.917], [1.594, -6.443, -2.917], [0.0, -3.682, -2.917], [0.0, -9.204, -2.917], [-1.594, -6.443, -2.917], [-3.188, -3.682, -2.917], [-4.783, -0.92, -2.917], [-1.594, -0.92, -2.917], [-1.594, -8.284, -2.277], [-3.188, -5.522, -2.277], [-4.783, -2.761, -2.277], [1.594, -8.284, -2.277], [0.0, -5.522, -2.277], [-1.594, -2.761, -2.277], [0.0, -11.045, -2.277], [0.0, 0.0, -2.277], [-1.594, -8.284, -0.32], [-3.188, -5.522, -0.32], [-4.783, -2.761, -0.32], [1.594, -8.284, -0.32], [0.0, -5.522, -0.32], [-1.594, -2.761, -0.32], [0.0, -11.045, -0.32], [0.0, 0.0, -0.32], [-3.188, -9.204, 0.32], [1.594, -6.443, 0.32], [0.0, -3.682, 0.32], [0.0, -9.204, 0.32], [-1.594, -6.443, 0.32], [-3.188, -3.682, 0.32], [-4.783, -0.92, 0.32], [-1.594, -0.92, 0.32], [-3.188, -9.204, 2.277], [1.594, -6.443, 2.277], [0.0, -3.682, 2.277], [0.0, -9.204, 2.277], [-1.594, -6.443, 2.277], [-3.188, -3.682, 2.277], [-4.783, -0.92, 2.277], [-1.594, -0.92, 2.277], [-1.594, -8.284, 2.917], [-3.188, -5.522, 2.917], [-4.783, -2.761, 2.917], [1.594, -8.284, 2.917], [0.0, -5.522, 2.917], [-1.594, -2.761, 2.917], [0.0, -11.045, 2.917], [0.0, 0.0, 2.917], [-1.595, -8.286, 4.876], [-3.189, -5.528, 4.874], [-4.784, -2.759, 4.869], [1.593, -8.287, 4.879], [-0.002, -5.528, 4.873], [-1.595, -2.757, 4.871], [-0.001, -11.041, 4.876], [-0.001, 0.004, 4.876], [-3.187, -9.201, 5.519], [1.593, -6.448, 5.508], [-0.001, -3.684, 5.489], [-0.003, -9.201, 5.52], [-1.595, -6.45, 5.51], [-3.189, -3.684, 5.488], [-4.783, -0.915, 5.503], [-1.595, -0.914, 5.507], [-3.19, -3.686, 7.442], [-0.004, -3.686, 7.442], [-4.785, -0.918, 7.461], [-0.008, -9.2, 7.483], [-3.186, -9.2, 7.482], [-1.596, -6.448, 7.474], [-1.596, -0.914, 7.47], [1.592, -6.446, 7.472], [-1.597, -2.766, 8.055], [-4.786, -2.765, 8.055], [-3.189, -5.519, 8.078], [-0.004, -5.519, 8.08], [-3.184, -11.04, 8.106], [-0.008, -11.04, 8.107], [1.592, -8.29, 8.116], [-1.597, -8.282, 8.147], [-4.788, -2.79, 10.004], [-1.6, -2.786, 10.013], [-3.193, -5.499, 10.05], [-0.006, -5.499, 10.053], [-6.37, -0.011, 10.068], [-3.201, -0.011, 10.069], [1.588, -8.28, 10.072], [-1.6, -8.266, 10.114], [-1.596, -0.96, 10.654], [1.59, -6.424, 10.672], [-3.199, -3.657, 10.704], [-0.002, -3.656, 10.704], [-4.786, -0.988, 10.725], [-1.599, -6.397, 10.753], [-3.205, -9.214, 10.81], [0.005, -9.214, 10.809], [-2.93, -5.662, 13.006], [-0.284, -5.666, 13.014], [-3.439, -1.968, 13.049], [0.222, -1.969, 13.046], [-1.605, -7.753, 13.15], [-1.605, -10.908, 13.171], [-1.607, -3.576, 13.155], [-1.605, -0.284, 13.172], [1.584, -7.31, 13.169], [-4.796, -4.04, 13.172], [0.184, -9.315, 13.25], [-3.392, -9.315, 13.25], [1.582, -5.65, 14.993], [-1.605, -1.963, 14.999], [-1.609, -5.649, 15.006], [-4.797, -1.962, 15.021], [-0.016, -3.809, 15.044], [-3.201, -3.805, 15.043], [-1.604, -9.328, 15.09], [-3.199, -7.484, 15.088], [-3.204, -0.133, 15.084], [-0.009, -0.13, 15.085], [-0.015, -7.482, 15.088], [1.583, -9.331, 15.132], [0.174, -1.97, 16.951], [0.159, -9.333, 17.001], [-3.023, -5.64, 16.929], [-3.385, -1.971, 16.949], [-3.368, -9.332, 17.002], [-0.2, -5.64, 16.936], [-4.798, -4.031, 16.943], [-1.603, -0.362, 16.974], [-1.607, -7.703, 16.976], [-1.602, -10.958, 16.98], [1.58, -7.255, 16.968], [-1.607, -3.575, 16.945], [-3.208, -3.797, 18.852], [-0.004, -0.126, 18.884], [-0.016, -7.479, 18.869], [-3.19, -0.135, 18.885], [-3.209, -7.493, 18.868], [-0.017, -3.809, 18.852], [-4.797, -1.966, 18.869], [1.578, -9.332, 18.888], [-1.624, -5.641, 18.838], [-1.593, -1.966, 18.872], [-1.591, -9.333, 18.885], [1.576, -5.643, 18.853], [0.216, -1.982, 20.805], [0.214, -9.312, 20.811], [-3.052, -5.643, 20.73], [-3.372, -1.955, 20.779], [-3.361, -9.344, 20.774], [-0.242, -5.64, 20.742], [-4.828, -4.027, 20.766], [-1.566, -0.36, 20.794], [-1.618, -7.723, 20.762], [-1.565, -10.944, 20.791], [1.549, -7.262, 20.772], [-1.621, -3.564, 20.764]]}, "structure_relaxed_in_r2scan": {"lattice_angstrom": [[-6.377, 0.0, 0.0], [3.188, -11.045, 0.0], [-0.711, -0.143, 37.162]], "species": ["Ni", "Ni", "Ni", "Ni", "Ni", "Ga", "Ni", "Ni", "Ga", "Ni", "Ga", "Ni", "Ga", "Ga", "Ni", "Ni", "Ga", "Ga", "Ni", "Ga", "Ga", "Ni", "N", "N", "N", "N", "N", "N", "N", "N", "Ga", "Ga", "Ga", "Ga", "Ga", "Ga", "Ga", "Ga", "N", "N", "N", "N", "N", "N", "N", "N", "Ga", "Ga", "Ga", "Ga", "Ga", "Ga", "Ga", "Ga", "N", "N", "N", "N", "N", "N", "N", "N", "Ga", "Ga", "Ga", "Ga", "Ga", "Ga", "Ga", "Ga", "N", "N", "N", "N", "N", "N", "N", "N", "Ga", "Ga", "Ga", "Ga", "Ga", "Ga", "Ga", "Ga", "N", "N", "N", "N", "N", "N", "N", "N", "Ga", "Ga", "Ga", "Ga", "Ga", "Ga", "Ga", "Ga", "N", "N", "N", "N", "N", "N", "N", "N", "Ga", "Ga", "Ga", "Ga", "Ga", "Ga", "Ga", "Ga", "N", "N", "N", "N", "N", "N", "N", "N", "Ga", "Ga", "Ga", "Ga", "Ga", "Ga", "Ga", "Ga", "N", "N", "N", "N", "N", "N", "N", "N", "Ga", "Ga", "Ga", "Ga", "Ga", "Ga", "Ga", "Ga", "N", "N", "N", "N", "N", "N", "N", "N", "Ga", "Ga", "Ga", "Ga", "Ga", "Ga", "Ga", "Ga", "Ni", "Ni", "Ni", "Ni", "Ga", "Ga", "Ga", "Ga", "Ga", "Ga", "Ni", "Ni", "Ni", "Ni", "Ga", "Ga", "Ni", "Ni", "Ni", "Ni", "Ni", "Ni", "Ni", "Ga", "Ni", "Ni", "Ni", "Ni", "Ni", "Ni", "Ga", "Ga", "Ga", "Ga", "Ga", "Ga", "Ni", "Ni", "Ni", "Ni", "Ni", "Ni", "Ga", "Ga", "Ga", "Ni", "Ni", "Ni", "Ni", "Ni", "Ni", "Ni", "Ni", "Ni", "Ga", "Ga", "Ga", "Ga", "Ga", "Ga"], "cartesian_positions_angstrom": [[-4.221, -5.512, -14.527], [-2.506, -7.275, -14.502], [0.582, -7.368, -14.508], [0.591, -3.64, -14.508], [-2.53, -3.743, -14.497], [-0.942, -5.498, -14.481], [0.791, -10.908, -14.494], [-5.569, -0.129, -14.484], [2.545, -9.192, -14.411], [-0.97, -9.227, -14.431], [-3.851, -1.842, -14.392], [-0.971, -1.797, -14.418], [-4.241, -7.145, -12.682], [-4.315, -3.928, -12.647], [0.926, -9.143, -12.747], [-5.448, -1.877, -12.704], [-0.653, -0.048, -12.616], [-0.642, -10.958, -12.597], [-2.568, -5.502, -12.608], [-1.182, -7.762, -12.57], [-1.234, -3.253, -12.565], [0.252, -5.54, -12.534], [1.627, -8.26, -10.823], [-4.776, -2.792, -10.788], [-0.126, 0.008, -10.706], [-0.119, -11.049, -10.685], [-1.562, -8.237, -10.695], [-1.559, -2.788, -10.676], [-3.111, -5.515, -10.634], [0.069, -5.52, -10.609], [-3.182, -9.174, -10.127], [-4.88, -0.953, -10.08], [0.016, -9.181, -10.086], [-1.693, -0.945, -10.057], [-3.152, -3.684, -10.028], [1.648, -6.42, -10.018], [0.046, -3.699, -10.007], [-1.538, -6.406, -9.999], [-3.178, -9.201, -8.15], [-4.823, -0.931, -8.124], [0.018, -9.202, -8.128], [-1.632, -0.928, -8.113], [-3.194, -3.673, -8.083], [1.623, -6.454, -8.074], [0.008, -3.679, -8.066], [-1.569, -6.44, -8.054], [3.159, -11.038, -7.487], [-0.032, -11.044, -7.481], [-1.586, -8.29, -7.47], [1.611, -8.295, -7.461], [-3.169, -5.522, -7.441], [-1.595, -2.759, -7.446], [0.026, -5.528, -7.436], [-4.784, -2.754, -7.437], [-1.593, -8.289, -5.516], [-3.182, -5.518, -5.496], [-4.781, -2.755, -5.496], [1.597, -8.288, -5.512], [0.01, -5.521, -5.493], [-1.593, -2.758, -5.502], [-0.012, -11.043, -5.526], [-0.01, 0.003, -5.529], [-3.186, -9.206, -4.869], [1.602, -6.446, -4.864], [0.002, -3.679, -4.862], [0.0, -9.205, -4.87], [-1.588, -6.446, -4.868], [-3.187, -3.678, -4.861], [-4.792, -0.912, -4.869], [-1.602, -0.914, -4.872], [-3.188, -9.204, -2.917], [1.594, -6.443, -2.917], [0.0, -3.682, -2.917], [0.0, -9.204, -2.917], [-1.594, -6.443, -2.917], [-3.188, -3.682, -2.917], [-4.783, -0.92, -2.917], [-1.594, -0.92, -2.917], [-1.594, -8.284, -2.277], [-3.188, -5.522, -2.277], [-4.783, -2.761, -2.277], [1.594, -8.284, -2.277], [0.0, -5.522, -2.277], [-1.594, -2.761, -2.277], [0.0, -11.045, -2.277], [0.0, 0.0, -2.277], [-1.594, -8.284, -0.32], [-3.188, -5.522, -0.32], [-4.783, -2.761, -0.32], [1.594, -8.284, -0.32], [0.0, -5.522, -0.32], [-1.594, -2.761, -0.32], [0.0, -11.045, -0.32], [0.0, 0.0, -0.32], [-3.188, -9.204, 0.32], [1.594, -6.443, 0.32], [0.0, -3.682, 0.32], [0.0, -9.204, 0.32], [-1.594, -6.443, 0.32], [-3.188, -3.682, 0.32], [-4.783, -0.92, 0.32], [-1.594, -0.92, 0.32], [-3.188, -9.204, 2.277], [1.594, -6.443, 2.277], [0.0, -3.682, 2.277], [0.0, -9.204, 2.277], [-1.594, -6.443, 2.277], [-3.188, -3.682, 2.277], [-4.783, -0.92, 2.277], [-1.594, -0.92, 2.277], [-1.594, -8.284, 2.917], [-3.188, -5.522, 2.917], [-4.783, -2.761, 2.917], [1.594, -8.284, 2.917], [0.0, -5.522, 2.917], [-1.594, -2.761, 2.917], [0.0, -11.045, 2.917], [0.0, 0.0, 2.917], [-1.593, -8.282, 4.874], [-3.187, -5.524, 4.871], [-4.782, -2.754, 4.867], [1.595, -8.283, 4.877], [0.0, -5.524, 4.87], [-1.593, -2.752, 4.868], [0.002, -11.037, 4.874], [0.0, 0.008, 4.874], [-3.186, -9.197, 5.524], [1.595, -6.444, 5.511], [0.0, -3.68, 5.489], [-0.001, -9.197, 5.524], [-1.593, -6.446, 5.511], [-3.187, -3.679, 5.489], [-4.781, -0.91, 5.506], [-1.593, -0.91, 5.512], [-3.186, -3.679, 7.437], [0.0, -3.68, 7.438], [-4.78, -0.912, 7.46], [-0.003, -9.195, 7.484], [-3.182, -9.195, 7.484], [-1.592, -6.444, 7.468], [-1.591, -0.909, 7.471], [1.596, -6.441, 7.469], [-1.593, -2.763, 8.061], [-4.781, -2.761, 8.057], [-3.183, -5.513, 8.079], [-0.002, -5.513, 8.082], [-3.179, -11.035, 8.116], [-0.004, -11.035, 8.116], [1.596, -8.283, 8.128], [-1.592, -8.275, 8.153], [-4.781, -2.779, 10.0], [-1.593, -2.777, 10.017], [-3.183, -5.484, 10.042], [0.001, -5.484, 10.046], [-6.359, -0.005, 10.075], [-3.194, -0.005, 10.075], [1.597, -8.268, 10.083], [-1.592, -8.254, 10.117], [-1.588, -0.948, 10.666], [1.599, -6.405, 10.672], [-3.194, -3.644, 10.718], [0.007, -3.642, 10.719], [-4.776, -0.982, 10.744], [-1.592, -6.382, 10.758], [-3.194, -9.202, 10.828], [0.011, -9.203, 10.829], [-2.997, -5.664, 13.015], [-0.227, -5.658, 13.032], [-3.401, -1.993, 13.003], [0.173, -2.002, 13.004], [-1.607, -7.735, 13.144], [-1.611, -10.939, 13.168], [-1.617, -3.612, 13.135], [-1.607, -0.269, 13.184], [1.577, -7.358, 13.165], [-4.797, -4.018, 13.146], [0.148, -9.322, 13.258], [-3.362, -9.321, 13.254], [1.576, -5.658, 14.991], [-1.611, -1.968, 14.998], [-1.615, -5.656, 14.988], [-4.799, -1.966, 14.984], [-0.019, -3.814, 15.039], [-3.208, -3.811, 15.035], [-1.61, -9.334, 15.101], [-3.194, -7.484, 15.089], [-3.216, -0.142, 15.082], [-0.002, -0.144, 15.083], [-0.028, -7.483, 15.092], [1.582, -9.34, 15.123], [0.178, -1.982, 16.942], [0.164, -9.338, 17.006], [-3.023, -5.642, 16.927], [-3.401, -1.975, 16.944], [-3.38, -9.337, 17.008], [-0.212, -5.64, 16.938], [-4.802, -4.043, 16.939], [-1.608, -0.374, 16.963], [-1.612, -7.717, 16.976], [-1.608, -10.955, 16.977], [1.574, -7.256, 16.959], [-1.616, -3.572, 16.942], [-3.217, -3.801, 18.848], [-0.007, -0.139, 18.876], [-0.02, -7.484, 18.865], [-3.196, -0.138, 18.878], [-3.216, -7.498, 18.863], [-0.02, -3.813, 18.852], [-4.804, -1.975, 18.866], [1.572, -9.339, 18.892], [-1.635, -5.645, 18.838], [-1.601, -1.973, 18.863], [-1.596, -9.337, 18.884], [1.565, -5.651, 18.85], [0.205, -1.997, 20.8], [0.204, -9.32, 20.814], [-3.054, -5.652, 20.735], [-3.373, -1.957, 20.764], [-3.361, -9.348, 20.762], [-0.254, -5.644, 20.737], [-4.831, -4.039, 20.777], [-1.567, -0.366, 20.788], [-1.624, -7.725, 20.764], [-1.573, -10.95, 20.783], [1.544, -7.266, 20.784], [-1.633, -3.573, 20.766]]}}], "notes_on_the_results": {"notes": ["the search could add or remove atoms at the chemical potentials given, as if from a reservoir, and the interface energy includes what that gained; had the two crystals been their only source, with pure elements left over, the same cells would give 1.85 J/m², or less if those elements reacted in turn"]}, "run_times": ["structure search with the learned potential PET-MAD, 3 runs (118 to 226 atoms): 494 to 1,569 s each on 16 vCPUs (AMD EPYC).", "r²SCAN relaxation in our DFT code, 3 runs (118 to 226 atoms): 157 to 472 s each on 16 vCPUs (AMD EPYC, Intel Xeon).", "r²SCAN single point in our DFT code (224 atoms): 1,048 s on 16 vCPUs (AMD EPYC).", "r²SCAN single point in our DFT code, 2 runs (118 to 226 atoms): 258 to 274 s each on 16 vCPUs (AMD EPYC)."]}